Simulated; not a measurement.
{"formula": "FeCu2Al4", "space_group": "R-3m", "property": "magnetic moments under pressure", "method": {"name": "r²SCAN, from cells of slightly less and more volume with the shape and atoms relaxed, at 0 K", "program": "dft", "known_error": "In our tests of r²SCAN on three strongly magnetic metals, the net moment's fall with pressure was within 12% of the measured one in two of them, but three times too small in YFe₂, and in 29 crystals whose d ln m/d ln V was 1 or more, another meta-GGA found no magnetic order in half, and typically differed by a factor of two in the rest."}, "notes": ["The remaining notes are on the crystal's structure and ground state.", "r²SCAN can give a metal moments that are too large, or that the real one lacks, and can choose the wrong order."], "caution": "The crystal's structure or ground state is in some doubt; see the notes after the results.", "values": {"log_moment_slope_with_log_volume": 1.98, "hydrostatic_bulk_modulus_GPa": 120}, "structure": {"cell": {"a": 4.109, "c": 19.859}, "sites": [["Fe", "3a", 0, 0, 0], ["Cu", "6c", 0, 0, 0.2506], ["Al", "6c", 0, 0, 0.1271], ["Al", "6c", 0, 0, 0.3753]], "relaxed_in": "r²SCAN", "starting_structure": "a guess, made by putting other elements into another crystal's structure, and relaxing or resizing it with learned potentials"}, "ground_state": {"method": "r²SCAN", "program": "dft", "energy_above_hull_meV_per_atom": 0, "magnetic_order": "antiferromagnetic"}, "notes_on_the_results": {"notes": ["With 2% less and more volume (steps of 0.02 in ln V), and the shape and atoms relaxed, in the same magnetic order, the pressure changes by +2.51 and −2.30 GPa, which is a bulk modulus of 120 GPa. Each 1% of volume changes a by 0.33% and c by 0.34%.", "The integral of the spin density's size, which is 0.31 μB per atom, changes by −4.02% when squeezed and by +3.91% when stretched, so d ln m/d ln V is 1.98.", "The remaining notes are on the crystal's structure and ground state.", "Learned potentials relaxed some other structures of this formula and put them higher, and DFT didn't calculate them, so one may still be lower.", "In its magnetic order, a distortion strains the crystal by up to 0.4%, which is averaged out in the structure that is given."]}, "run_times": {"this_property": ["r²SCAN relaxation in a fixed cell, 7 runs (14 atoms, 432 k-points, spin-polarised): from 18 s (1 step) to 1.7 min (4 steps) on 16 vCPUs, summing to 6.7 min."]}}